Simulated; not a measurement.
{"formula": "LaY2In", "space_group": "P4/mmm", "property": "magnetic ground state among collinear orders", "method": {"name": "r²SCAN", "program": "dft", "known_error": "On metals with no moment on V to Ni or in an f shell in our tests, it told rightly whether a magnet has a net moment or is an antiferromagnet in 4 of 7, gave moments to 7 of 18 that have no magnetic order, and made weak magnets' moments several times too large. Its competing phases and elements may have used any of our builds. Put on one zero, their energies agreed within 0.13 meV per atom in nine of ten, but about one magnetic run in fifty ended in another state."}, "notes": ["The moments are spins alone, and a site's is that within a sphere whose radius is about 0.4 of its atom's shortest bond."], "caution": "Some of these results are doubtful; see the notes after them.", "structure": {"cell": {"a": 3.744, "c": 8.914}, "sites": [["La", "1a", 0, 0, 0], ["Y", "2h", 0.5, 0.5, 0.2857], ["In", "1b", 0, 0, 0.5]], "relaxed_in": "r²SCAN", "starting_structure": "a calculated one from the Alexandria database"}, "values": {"magnetic_order": "antiferromagnetic", "kind_of_order_is_decided_in_this_method": true, "net_moment_μB_per_formula_unit": 0.0, "site_moments_μB": {"Y": [0.33, -0.33]}, "list_of_orders": [{"order": "the ground state's order (spins opposed in all of the Y–Y pairs at 3.82 Å and all at 5.09 Å)", "energy_meV_per_magnetic_atom": -71}, {"order": "spins opposed in none of the Y–Y pairs at 3.82 Å and all at 5.09 Å", "energy_meV_per_magnetic_atom": -64}, {"order": "parallel spins (0.1 μB on Y)", "energy_meV_per_magnetic_atom": 0}]}, "ground_state": {"method": "r²SCAN", "program": "dft", "energy_above_hull_meV_per_atom": 47}, "notes_on_the_results": {"notes": ["By their coarse meshes of k-points, the list's energies can be several meV off.", "Spins are parallel out to 3.74 Å, and opposed in all of the Y–Y pairs at 3.82 Å and in all at 5.09 Å. The spins form alternating (001) layers, 3.8 to 5.1 Å apart. DFT often gives a metal weak moments that the real one lacks, so this one's may not be real.", "This is the lowest state found from 21 collinear starts. The list's distances and energies, per Y, are from rougher runs with fewer k-points, on one structure close to the final one. With the two compared states relaxed and with the full k-points, this state lies 59 meV per Y below the state without moments."]}}